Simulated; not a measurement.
{"material": "amorphous C₈₀H₂₀ at 2.310 g/cm³", "nominal_atomic_percent": {"C": 80.0, "H": 20.0}, "how_its_cells_were_made": "Learned potentials (NEPs) cooled 6 melts of about 118 atoms (starting temperature 4000 K) at 140 to 560 K/ps, at the stated density. Of several coolings of each, the amorphous one of lowest energy was annealed by the learned potential PET-MAD. The amorphous ones were 5 from NEP89. VASP, in r²SCAN+rVV10 without spin, then relaxed each glass's atoms at 0 K. Springs hindered gas molecules from forming while it was hot. The density is an input. So fast a quench leaves far more dangling bonds than a real film has, and the composition may really crystallise or unmix.", "remarks": ["Some of these results are doubtful; see the notes after them."], "cell": "Number 4 of 5. One cell's values scatter about the glass's.", "atoms_in_the_cell": {"C": 94, "H": 24}, "structure": {"method": "A learned potential's quench, last relaxed in r²SCAN+rVV10 by our DFT code.", "cubic_cell_side_angstrom": 9.394, "positions_angstrom": {"C": [[1.65, 6.12, 8.92], [5.8, 6.8, 1.54], [6.14, 7.82, 5.63], [7.69, 4.96, 5.38], [1.42, 8.26, 5.03], [2.97, 2.74, 7.29], [8.25, 8.99, 7.13], [3.96, 4.22, 8.98], [8.13, 9.22, 8.61], [0.93, 6.37, 3.64], [6.7, 9.03, 6.52], [0.49, 8.97, 3.92], [8.91, 5.11, 5.0], [4.59, 5.15, 3.81], [8.79, 2.17, 9.14], [6.55, 1.68, 2.04], [8.12, 1.03, 0.03], [5.38, 1.17, 2.44], [2.35, 1.37, 0.01], [3.55, 1.23, 5.5], [1.35, 9.18, 6.21], [8.42, 3.95, 1.59], [3.82, 3.34, 2.57], [3.91, 2.56, 6.1], [9.34, 3.15, 0.69], [7.79, 6.81, 0.08], [4.73, 6.39, 8.41], [1.7, 2.03, 6.72], [8.16, 3.23, 2.89], [4.05, 9.1, 3.44], [6.98, 8.84, 1.18], [4.45, 0.84, 7.87], [4.41, 5.48, 0.01], [6.41, 5.15, 5.43], [4.99, 9.18, 2.47], [7.14, 4.75, 1.36], [2.2, 0.98, 6.06], [7.66, 8.22, 0.06], [3.14, 4.75, 4.36], [1.82, 8.33, 7.34], [1.57, 5.96, 7.55], [2.25, 2.26, 1.09], [1.39, 5.07, 0.35], [7.34, 0.79, 1.23], [5.87, 2.8, 4.11], [3.45, 2.78, 1.32], [8.74, 2.03, 3.38], [0.87, 0.26, 2.68], [6.97, 6.13, 0.94], [0.92, 4.85, 7.0], [6.03, 6.39, 6.28], [3.43, 4.11, 7.72], [1.75, 0.17, 0.22], [1.59, 7.6, 1.46], [3.47, 1.85, 8.49], [6.69, 3.04, 2.84], [1.28, 3.96, 2.55], [6.71, 1.69, 4.88], [8.04, 1.37, 4.35], [4.57, 5.87, 1.46], [5.86, 8.18, 1.78], [4.21, 2.83, 0.09], [0.32, 3.97, 7.88], [4.79, 1.31, 6.43], [8.86, 2.72, 7.75], [2.0, 7.06, 6.82], [4.1, 3.99, 5.54], [1.47, 6.45, 2.29], [5.39, 4.22, 4.77], [4.64, 2.1, 3.37], [0.88, 4.8, 5.53], [1.82, 8.49, 8.71], [4.77, 4.65, 2.4], [6.14, 0.94, 5.89], [4.08, 4.85, 6.75], [7.37, 3.05, 7.54], [1.55, 5.19, 1.72], [1.42, 9.0, 1.57], [0.65, 4.06, 9.21], [0.34, 7.57, 4.31], [9.04, 5.56, 3.59], [9.18, 4.34, 2.83], [0.48, 1.6, 2.67], [3.69, 1.06, 4.02], [6.16, 4.19, 2.12], [1.84, 7.35, 0.09], [4.82, 5.97, 7.07], [0.18, 1.92, 6.68], [8.79, 0.22, 4.85], [1.02, 2.63, 1.76], [2.35, 7.05, 5.4], [2.57, 3.69, 3.44], [9.3, 0.4, 6.32], [1.92, 5.73, 4.74]], "H": [[4.88, 6.2, 3.92], [6.69, 7.73, 4.68], [2.68, 1.25, 3.63], [2.3, 2.83, 4.05], [6.76, 2.2, 7.8], [7.09, 3.89, 8.19], [5.34, 0.8, 8.5], [6.82, 6.4, 7.04], [8.8, 7.33, 4.8], [8.07, 8.82, 4.91], [7.17, 3.31, 6.52], [6.14, 8.9, 7.44], [5.28, 2.64, 0.14], [4.03, 9.23, 7.84], [8.2, 6.16, 3.24], [5.16, 7.34, 8.7], [1.12, 3.79, 5.21], [3.7, 6.44, 1.77], [5.15, 8.15, 5.34], [3.57, 8.2, 3.77], [3.43, 7.2, 5.31], [8.54, 6.3, 8.88], [9.29, 2.46, 5.77], [8.53, 7.94, 7.0]]}}, "density": {"method": "It's an input.", "g_per_cm3": 2.31}, "pressure": {"method": "The static pressure at that density, in r²SCAN+rVV10 by our DFT code.", "known_error": "It was within 1.5 GPa of VASP's in 19 films. It depends on the quench, and isn't a prediction of a deposited film's stress.", "gpa": 6.9}, "thermal_conductivity": {"method": "Calculated by the harmonic theory of Allen and Feldman, in r²SCAN+rVV10 without spin, by our plane-wave PAW DFT code. That relaxed the cell's atoms again at its volume, to 0.003 eV/Å, and found its force constants by perturbation theory, at 500 eV and the k-point (¼, ¼, ¼). They were interpolated to 4×4×4 wavevectors, with the long-ranged forces of the Born charges. A mode's diffusivity sums its couplings to the others by the heat flux, and we gave that sum's delta function a Gaussian's standard deviation of 2.8 meV, which is four spacings of the lower half of the modes. The modes have Bose–Einstein statistics, and the structure is frozen at every temperature. Anharmonicity, the long free paths of sound waves, any electrons' heat and a film's interfaces are left out.", "known_error": "It failed its check, and can read far too low. For 17 films of silicon nitride, silicon and carbon at room temperature, it gave a median 0.7 of the measured value, and 0.4 to 1.0 for eight in ten. It told them apart no better than one constant does. Hydrogenated silicon came out at a third of the measured value, and a bulk diamond-like carbon at under a tenth. Three carbon films read 0.8 to 1.5 at room temperature, and 0.4 to 0.9 at 100 K.", "cautions": ["Some of these results are doubtful; see the notes after them."], "at_300_k_w_per_m_k": 1.49, "along_x_y_and_z_at_300_k_w_per_m_k": [1.1, 1.73, 1.65], "by_temperature_w_per_m_k": {"100 K": 0.399, "150 K": 0.706, "200 K": 1.0, "250 K": 1.27, "300 K": 1.49, "400 K": 1.83, "500 K": 2.06, "600 K": 2.21}, "notes_on_the_results": {"cautions": ["In this cell, halving or doubling the Gaussian changes the value at 100 K by 25%."]}}, "dielectric_response": {"method": "Perturbation theory in r²SCAN+rVV10 by our DFT code, on a shifted 2×2×2 mesh, with the ions' part from the harmonic modes at Γ. One soft mode can dominate that part in a cell.", "known_error": "These weren't checked against measurements, and defect levels in a quenched cell's gap can inflate them. In 16 cells the electronic constant was a median 7% above that of a method in VASP, and the static one 11%.", "electronic_dielectric_constant": 8.93, "static_dielectric_constant": 9.42, "mean_born_charges_e": {"C": -0.01, "H": 0.03}}, "notes_on_the_results": {"remarks": ["1 of the 6 melts ended with crystallites or stacked layers, and is left out."]}, "run_times": ["r²SCAN+rVV10 relaxation, perturbation theory with a field and Allen–Feldman sums in our DFT code (118 atoms): 564 s on 16 vCPUs (AMD EPYC)."]}